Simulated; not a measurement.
{"series": "Guests making the same hops into vacancies of amorphous TaN, in which only the guest changes", "guest": "Al", "host": "amorphous TaN", "what": "One Al atom on a site of Ta, hopping into a vacancy of that site's element beside it. A real glass needn't diffuse by vacancies, which can close up, above all when it's warm.", "method": "Plane-wave PAW DFT in our DFT code, in neutral cells at the host's own lattice, with a Gaussian smearing of 0.1 eV and no vibrational terms. r²SCAN relaxed the atoms to about 0.025 eV/Å, and ran climbing-image elastic bands to 0.06, at the one k-point (¼, ¼, ¼) and without the program's default test that a top has only one unstable direction. Its energies are single points with a search for lower electronic states, on a shifted 2×2×2 mesh, with a smooth cutoff centred on 510 eV, and are extrapolated to no smearing. PBEsol and RPBE have the same structures, scaled to the host's volume in that functional, with no relaxation or search of their own, so a very low barrier can come out negative. They start from r²SCAN's state, or for a foreign guest from V to Ni afresh, with a moment on it.", "search": "The learned potential PET-MAD-S 1.6 tried 24 random vacancies, each with up to three of its nearest like atoms. 23 stayed open at both ends of a hop with a barrier, and each took its easiest such hop. r²SCAN ran 12 of them for the host's own atom, and these are among those that it confirmed. So they aren't a fair sample of all its sites, and probably favour that atom over a guest. A guest starts from that atom's band. The potential also relaxed three bowed paths for it, and r²SCAN ran the lowest that went another way, if that was about as low. Other neighbours' hops, and the vacancy's way back round the guest, weren't tried.", "definitions": "The substitution energy is that of exchanging a host atom for the guest, with both elements as reservoirs. It and the binding count from any lower state to which the host relaxed once its atom was put back (host_settled_by_eV). A vacancy's formation energy is against its own element too. The binding is positive where the guest makes the vacancy cheaper to form. The barrier is the path's top over its start. The activation over the host's own atom is the guest's barrier, less that atom's on the same hop and less the binding. An element's reference is its crystal, relaxed in each functional: face-centred cubic Al; body-centred cubic Ta. A rate is (kT/h) exp(−barrier/kT), with that prefactor assumed, for a guest that is already at the start. It ignores the hop back, and so is no rate of diffusion. Neighbours lie within 0.45 Å of the sum of the two covalent radii. Charges and volumes are Bader's, and are null where the program warned of unstable basins at or beside the guest, and for Be, whose charges proved erratic. Moments are Hirshfeld's, and in a host that is otherwise no magnet a small one on the cell alone may be an artefact. atoms_near lists those within 3.6 Å of the guest, by their x, y and z from it in Å. band is at the one k-point, and gives each image's distance of the guest from its start in Å, and its energy in eV. Of the other bands, an unfinished one was usually stopped as too high, so its top is no saddle, and one to no well ends under 0.05 eV below its top. band's_warnings are the program's own codes. estimated_change_at_a_relaxed_volume_eV comes from the pressures and the bulk modulus, and isn't included in any value.", "lab_check": "This sort of host hasn't been checked. In metallic glasses, changes between guests in the main method's mean activation over the host's own atom missed those in measured activation energies of diffusion by 105% of their size.", "known_errors": "Sites differ, and one guest's barriers in one host scatter by a median 60% of their mean. A missed path leaves a barrier too high. Twice as many bowed paths from another seed moved 48 barriers by a mean of 0.000 eV (0.0% of their mean size). Going from the one k-point to the mesh moved 1309 barriers of voids and vacancies by a mean of 0.05 eV (5% of their mean size), and a 3×3×3 mesh then moved 16 voids' barriers by a mean of 0.02 eV (1% of their mean size). VASP's r²SCAN, on the same structures, differed from 23 barriers by a mean of 0.005 eV (0.5% of their mean size). The test of a top's order left 13 voids' barriers unchanged, 12 of them in metallic glasses. Three more, in trial cells of nitrides, gave no comparison, as the repeat found a lower start. No larger cell was tried.", "the_host": {"cells": "3 periodic cells with no surface, chosen from four or five for a low energy and no strong Bragg peak, though so small a cell can be partly ordered or demixed. Learned potentials quenched them from the melt (NEP89, under 1 GPa, at about 600 K/ps; PET-MAD-S 1.6 at about 300 K/ps), with springs to keep hot anions from pairing. The learned PET-MAD-S 1.6 annealed each briefly and kept whichever of 430 or more local disturbances, swaps of unlike atoms among them, lowered it, and r²SCAN relaxed it to about zero stress. Such a glass can still settle further, and a deposited film can be more porous, less pure or crystalline.", "atoms_in_a_cell": {"N": 56, "Ta": 56}, "in_r²SCAN_without_spin": {"density_g_cm3": 13.41, "one_cell's_rough_bulk_modulus_GPa": 250, "states_at_the_Fermi_level_per_eV_and_atom": 0.26, "mean_Bader_charges_e": {"N": -1.7, "Ta": 1.7}}}, "over_the_hops": {"on_Ta_sites": {"substitution_energy_eV": {"count": 4, "mean": {"r²SCAN": 0.64, "PBEsol": 0.88, "RPBE": 0.55}, "r²SCAN's_range": [0.3, 1.03], "r²SCAN's_standard_error": 0.16, "methods'_agreement_beyond_0.05_eV": {"on_each_member's_sign": {"agree": 4, "disagree": 0}, "on_each_pair's_order": {"agree": 4, "disagree": 1, "too_close_to_tell": 1}}}, "activation_over_the_host's_own_atom_eV": {"count": 3, "mean": {"r²SCAN": -1.57, "PBEsol": -1.72, "RPBE": -1.45}, "r²SCAN's_range": [-2.05, -1.27], "r²SCAN's_standard_error": 0.24, "methods'_agreement_beyond_0.05_eV": {"on_each_member's_sign": {"agree": 3, "disagree": 0}, "on_each_pair's_order": {"agree": 3, "disagree": 0}}}}}, "hops": [{"hop": 1, "cell": 1, "between_sites_of": "Ta", "doubts": ["Some of these results are doubtful; see the notes after them."], "substitution_energy_eV": {"r²SCAN": 1.03, "PBEsol": 1.16, "RPBE": 1.03}, "activation_over_the_host's_own_atom_eV": {"r²SCAN": -1.27, "PBEsol": -1.34, "RPBE": -1.25}, "barrier_of_the_host's_own_atom_eV": {"r²SCAN": 1.26, "PBEsol": 1.33, "RPBE": 1.25}, "vacancy's_formation_energy_with_no_guest_eV": {"r²SCAN": 1.42, "PBEsol": 1.67, "RPBE": 1.04}, "host_settled_by_eV": {"r²SCAN": 0.23}, "in_r²SCAN": {"with_no_vacancy": {"distance_from_the_site_Å": 0.2, "neighbours": {"N": {"count": 5, "shortest_Å": 1.94, "mean_Å": 2.07}, "Ta": {"count": 7, "shortest_Å": 2.78, "mean_Å": 3.02}}, "charge_e": 2.41, "volume_Å³": 4.1, "moment_μB": 0.0}, "at_the_start": {"neighbours": {"N": {"count": 5, "shortest_Å": 1.89, "mean_Å": 2.05}, "Ta": {"count": 6, "shortest_Å": 2.95, "mean_Å": 3.07}}, "charge_e": 2.49, "volume_Å³": 4.2, "moment_μB": 0.0, "atoms_near": "N -1.20 -0.53 -1.37; N -0.81 1.54 0.83; N 1.30 -1.50 -0.66; N 1.88 1.08 0.25; N -1.08 -1.31 1.37; Ta -2.25 0.38 1.87; Ta 0.72 2.91 0.23; Ta 0.36 -2.84 0.92; Ta -0.09 -2.13 -2.14; Ta -2.58 -1.89 -0.27; Ta 3.05 -0.96 0.47; N 1.85 -1.66 2.09; Ta 0.38 -0.74 3.29; Ta 2.45 -0.58 -2.34; N 1.95 1.37 -2.57"}, "at_the_top": {"neighbours": {"N": {"count": 4, "shortest_Å": 1.88, "mean_Å": 2.01}, "Ta": {"count": 5, "shortest_Å": 2.79, "mean_Å": 3.07}}, "charge_e": 2.45, "volume_Å³": 4.5, "moment_μB": 0.0, "atoms_near": "N -1.41 -0.82 -0.94; N -0.97 1.21 1.27; N 1.06 -1.75 -0.17; N 1.74 0.80 0.84; N 1.39 0.97 -1.77; Ta 0.54 2.64 0.74; Ta -0.32 -2.45 -1.67; N -1.44 -1.75 1.94; Ta 2.21 -0.90 -1.84; Ta 2.82 -1.22 0.98; Ta -2.40 0.06 2.30; Ta 0.11 -3.09 1.39; N 0.77 -1.37 -3.10; Ta 3.09 1.50 -0.59; Ta -2.79 -2.20 0.19; N -0.95 3.39 -0.63; N 1.61 -1.95 2.56"}, "moving_most_across_the_top": "N, 2.4 Å from the guest", "at_the_end": {"neighbours": {"N": {"count": 3, "shortest_Å": 1.92, "mean_Å": 1.98}, "Ta": {"count": 7, "shortest_Å": 2.78, "mean_Å": 3.06}}, "charge_e": 1.7, "volume_Å³": 9.9, "moment_μB": 0.0}, "jump_Å": 2.48, "neighbours_left_behind": 8, "other_atoms_that_moved_over_1_Å": [], "band": [[0.0, 0.0], [0.6, 0.4], [0.7, -0.12], [0.7, -0.68], [0.8, -1.0], [0.8, -0.38], [1.2, 0.12], [1.9, -0.04], [2.5, -0.54], [2.5, -0.43], [2.5, -0.32]], "band's_warnings": ["neb_end_point"], "moved_with_spin": false, "rise_in_the_cell's_pressure_from_start_to_top_GPa": -0.23, "estimated_change_at_a_relaxed_volume_eV": {"barrier": -0.01}}, "notes_on_the_results": {"doubts": ["Between its ends the band dips 0.7 eV below both, so the barrier isn't that of leaving the lowest state on the way."]}}, {"hop": 2, "cell": 2, "between_sites_of": "Ta", "substitution_energy_eV": {"r²SCAN": 0.3, "PBEsol": 0.6, "RPBE": 0.29}, "activation_over_the_host's_own_atom_eV": {"r²SCAN": -1.38, "RPBE": -1.33}, "barrier_of_the_host's_own_atom_eV": {"r²SCAN": 1.63, "RPBE": 1.68}, "vacancy's_formation_energy_with_no_guest_eV": {"r²SCAN": 2.39, "PBEsol": 2.97, "RPBE": 1.88}, "in_r²SCAN": {"with_no_vacancy": {"distance_from_the_site_Å": 0.1, "neighbours": {"N": {"count": 4, "shortest_Å": 1.89, "mean_Å": 1.93}, "Ta": {"count": 8, "shortest_Å": 2.91, "mean_Å": 3.09}}, "charge_e": 2.51, "volume_Å³": 3.6, "moment_μB": 0.0}, "at_the_start": {"neighbours": {"N": {"count": 4, "shortest_Å": 1.84, "mean_Å": 1.93}, "Ta": {"count": 7, "shortest_Å": 3.12, "mean_Å": 3.22}}, "charge_e": 2.5, "volume_Å³": 4.1, "moment_μB": 0.0, "atoms_near": "N 1.39 -0.55 -1.08; N -1.51 1.08 -0.22; N -0.97 -1.71 0.18; N 1.44 0.74 1.20; N -0.71 0.41 2.57; N 2.04 -1.92 1.07; Ta 3.10 -0.26 0.26; Ta -0.53 -2.61 -1.72; Ta 1.43 -0.77 2.72; Ta 0.42 2.21 2.26; Ta -1.70 -1.47 2.37; Ta 0.45 -3.10 1.06; Ta -1.16 3.10 -0.02; N 0.62 2.20 -2.49; Ta -2.61 1.36 1.72; N 0.81 3.37 0.47"}, "at_the_top": {"neighbours": {"N": {"count": 4, "shortest_Å": 1.85, "mean_Å": 1.96}, "Ta": {"count": 5, "shortest_Å": 2.99, "mean_Å": 3.17}}, "charge_e": 2.5, "volume_Å³": 4.1, "moment_μB": 0.0, "atoms_near": "N 1.50 -0.42 -1.01; N -1.67 0.85 -0.03; N -0.91 -1.79 0.32; N 1.40 0.70 1.35; N 0.31 2.00 -1.58; N -0.71 0.28 2.77; Ta -0.99 2.82 -0.07; N 2.01 -1.97 1.25; Ta 3.08 -0.34 0.48; Ta -0.57 -2.78 -1.55; Ta 0.36 2.16 2.40; Ta 1.28 -0.78 2.89; Ta -2.58 1.26 1.89; Ta 0.45 -3.20 1.24; Ta -1.75 -1.61 2.53; Ta 2.10 1.37 -2.42"}, "moving_most_across_the_top": "N, 2.6 Å from the guest", "at_the_end": {"neighbours": {"N": {"count": 4, "shortest_Å": 1.87, "mean_Å": 1.96}, "Ta": {"count": 4, "shortest_Å": 3.06, "mean_Å": 3.08}}, "charge_e": 2.49, "volume_Å³": 4.3, "moment_μB": 0.0}, "jump_Å": 1.78, "neighbours_left_behind": 7, "other_atoms_that_moved_over_1_Å": [], "band": [[0.0, 0.0], [0.1, 0.06], [0.2], [0.7, 0.3], [0.9, 0.29], [1.0, 0.25], [1.2, 0.14], [1.3, 0.28], [1.5, 0.31], [1.8, 0.21], [1.8, 0.26]], "band's_warnings": ["neb_end_point"], "moved_with_spin": false, "rise_in_the_cell's_pressure_from_start_to_top_GPa": -0.57, "estimated_change_at_a_relaxed_volume_eV": {"barrier": 0.0}}}, {"hop": 3, "cell": 2, "between_sites_of": "Ta", "no_binding": "The guest's places with and without the vacancy are 1.9 Å apart, so the difference between two sites would count as binding.", "doubts": ["At the start, the guest lies over 1 Å from its place in the hop of the host's own atom.", "Some of these results are doubtful; see the notes after them."], "substitution_energy_eV": {"PBEsol": 0.91, "RPBE": 0.32}, "barrier_of_the_host's_own_atom_eV": {"r²SCAN": 1.21, "PBEsol": 1.28, "RPBE": 1.1}, "vacancy's_formation_energy_with_no_guest_eV": {"r²SCAN": 2.35, "PBEsol": 2.76, "RPBE": 1.87}, "in_r²SCAN": {"with_no_vacancy": {"distance_from_the_site_Å": 0.5, "neighbours": {"N": {"count": 4, "shortest_Å": 1.87, "mean_Å": 1.98}, "Ta": {"count": 8, "shortest_Å": 2.72, "mean_Å": 3.08}}, "charge_e": 2.36, "volume_Å³": 4.4, "moment_μB": 0.0}, "at_the_start": {"neighbours": {"N": {"count": 4, "shortest_Å": 1.85, "mean_Å": 1.94}, "Ta": {"count": 4, "shortest_Å": 2.71, "mean_Å": 2.99}}, "charge_e": 2.47, "volume_Å³": 4.3, "moment_μB": 0.0, "atoms_near": "N 0.61 -1.75 0.04; N 0.89 1.31 0.99; N -0.49 -0.29 -1.88; N -1.66 0.77 0.99; Ta -0.52 2.63 0.42; Ta -1.19 1.58 -2.29; Ta -0.32 -2.36 -1.91; Ta -0.72 -2.81 1.29; N 3.14 -0.58 0.70; Ta -3.14 -0.52 1.32; Ta 2.24 -2.38 1.18; N -2.32 2.46 -0.95"}, "at_the_top": {"neighbours": {"N": {"count": 3, "shortest_Å": 1.82, "mean_Å": 1.87}, "Ta": {"count": 4, "shortest_Å": 2.92, "mean_Å": 3.09}}, "charge_e": 2.44, "volume_Å³": 4.9, "moment_μB": 0.0, "atoms_near": "N -0.12 -1.80 0.24; N 0.22 1.29 1.29; N -1.02 -0.26 -1.65; N 2.25 -0.54 0.81; Ta -1.21 2.57 0.68; N -2.48 0.91 1.32; Ta -1.03 -2.34 -1.69; Ta -1.86 1.57 -2.04; Ta 1.53 -2.40 1.43; N 2.41 2.11 -0.64; Ta 0.25 0.03 -3.37; Ta -1.43 -2.80 1.49; Ta 0.65 3.13 -1.40; Ta 1.67 2.83 1.23"}, "moving_most_across_the_top": "the guest", "at_the_end": {"neighbours": {"N": {"count": 4, "shortest_Å": 1.83, "mean_Å": 1.94}, "Ta": {"count": 3, "shortest_Å": 3.02, "mean_Å": 3.06}}, "charge_e": 2.47, "volume_Å³": 4.5, "moment_μB": 0.0}, "jump_Å": 1.0, "neighbours_left_behind": 3, "other_atoms_that_moved_over_1_Å": [], "band": [[0.0, 0.0], [0.1, 0.02], [0.2, 0.07], [0.3, 0.14], [0.5, 0.21], [0.6, 0.25], [0.8, 0.27], [0.9, 0.25], [0.9, 0.24], [1.0, 0.23]], "moved_with_spin": false, "rise_in_the_cell's_pressure_from_start_to_top_GPa": -0.08, "estimated_change_at_a_relaxed_volume_eV": {"barrier": 0.0}}, "notes_on_the_results": {"doubts": ["The end lies under 0.05 eV below the top, on the band or in the single points, so the guest may fall straight back."]}}, {"hop": 4, "cell": 3, "between_sites_of": "Ta", "substitution_energy_eV": {"r²SCAN": 0.77, "PBEsol": 0.84, "RPBE": 0.54}, "activation_over_the_host's_own_atom_eV": {"r²SCAN": -2.05, "PBEsol": -2.2, "RPBE": -1.78}, "barrier_of_the_host's_own_atom_eV": {"r²SCAN": 2.21, "PBEsol": 2.28, "RPBE": 2.02}, "vacancy's_formation_energy_with_no_guest_eV": {"PBEsol": 2.16, "RPBE": 1.32}, "in_r²SCAN": {"with_no_vacancy": {"distance_from_the_site_Å": 0.5, "neighbours": {"N": {"count": 3, "shortest_Å": 1.9, "mean_Å": 1.95}, "Ta": {"count": 9, "shortest_Å": 2.66, "mean_Å": 2.95}}, "charge_e": 1.74, "volume_Å³": 7.6, "moment_μB": 0.0}, "at_the_start": {"neighbours": {"N": {"count": 3, "shortest_Å": 1.9, "mean_Å": 1.96}, "Ta": {"count": 8, "shortest_Å": 2.7, "mean_Å": 2.95}}, "charge_e": 1.76, "volume_Å³": 9.9, "moment_μB": 0.0, "atoms_near": "N 0.48 -1.82 -0.27; N -0.41 -0.42 1.84; N 1.86 0.74 0.51; Ta 1.88 1.13 -1.57; Ta -1.19 1.45 2.09; Ta 0.81 -1.45 -2.30; Ta 2.59 -1.22 0.07; Ta 0.49 -2.29 1.77; Ta 1.54 0.26 2.58; Ta 1.16 2.68 0.92; N -2.79 0.83 0.97; N 0.67 0.34 -3.17; N -2.28 0.92 -2.15; Ta -2.53 -1.15 1.84; N -1.17 -2.08 -2.37; N -1.60 -2.84 1.17; N 1.30 3.10 -1.10"}, "at_the_top": {"neighbours": {"N": {"count": 4, "shortest_Å": 2.08, "mean_Å": 2.22}, "Ta": {"count": 6, "shortest_Å": 2.81, "mean_Å": 3.05}}, "charge_e": 1.75, "volume_Å³": 8.9, "moment_μB": 0.0, "atoms_near": "N -1.30 0.56 -1.52; N 0.95 -1.87 0.04; N 0.21 -0.61 2.23; N -1.98 0.50 1.19; N 2.59 0.61 0.88; Ta -0.53 1.25 2.46; Ta 2.50 0.93 -1.17; Ta 1.46 -1.68 -1.97; Ta -3.00 -0.01 -0.55; N 1.32 0.12 -2.79; N -0.55 -2.34 -2.06; Ta -1.91 -1.36 2.25; Ta 1.78 2.47 1.28; Ta 1.05 -2.45 2.08; Ta 3.12 -1.38 0.41; Ta -1.36 -0.73 -3.14; N -0.14 3.11 1.64; N 1.92 2.93 -0.72; N -1.04 -3.07 1.56"}, "moving_most_across_the_top": "the guest", "at_the_end": {"neighbours": {"N": {"count": 5, "shortest_Å": 1.94, "mean_Å": 2.02}, "Ta": {"count": 6, "shortest_Å": 2.88, "mean_Å": 3.09}}, "charge_e": 2.49, "volume_Å³": 4.0, "moment_μB": 0.0}, "jump_Å": 3.23, "neighbours_left_behind": 9, "other_atoms_that_moved_over_1_Å": [], "band": [[0.0, 0.0], [0.8, 0.27], [1.0, 0.21], [1.3, 0.21], [2.1, 0.1], [2.7, -0.6], [2.9, -0.74], [2.9, -0.79], [3.0, -0.56], [3.2, -0.74], [3.2, -0.95]], "other_bands'_tops_eV": ["0.34"], "moved_with_spin": false, "rise_in_the_cell's_pressure_from_start_to_top_GPa": -1.53, "estimated_change_at_a_relaxed_volume_eV": {"barrier": -0.02}}}], "run_times": ["r²SCAN relaxations and elastic bands in our DFT code, for a hop into a vacancy, 5 runs (111 atoms): 43 to 195 s each on one H200.", "searches for lower electronic states, and single points in r²SCAN, PBEsol and RPBE, in our DFT code, 9 runs (111 to 112 atoms): 43 to 142 s each on one H200.", "a search for paths on the learned potential PET-MAD-S 1.6, 4 runs (111 atoms): 648 to 813 s each on 4 vCPUs (AMD EPYC).", "r²SCAN relaxations and elastic bands in our DFT code, for a hop into a vacancy, 3 runs (111 atoms): 581 to 1,205 s each on 16 vCPUs (AMD EPYC).", "r²SCAN relaxations in our DFT code, of a guest on the host's site, 4 runs (112 atoms): 289 to 390 s each on 8 vCPUs (AMD EPYC).", "searches for lower electronic states, and single points in r²SCAN, PBEsol and RPBE, in our DFT code, 5 runs (112 atoms): 1,498 to 1,743 s each on 16 vCPUs (AMD EPYC, Intel Xeon).", "r²SCAN relaxation of an element's crystal in our DFT code, 2 runs (1 atoms): 6 to 11 s each on 8 vCPUs (AMD EPYC).", "PBEsol relaxation of an element's crystal in our DFT code, 2 runs (1 atoms): 5 to 8 s each on 8 vCPUs (AMD EPYC).", "RPBE relaxation of an element's crystal in our DFT code, 2 runs (1 atoms): 6 to 9 s each on 8 vCPUs (AMD EPYC).", "searches for lower electronic states, and single points in r²SCAN, PBEsol and RPBE, in our DFT code, 2 runs (112 atoms): 44 s each on one H100."]}